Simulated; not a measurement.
{"formula": "Ag4SiO4", "space_group": "P4_2/n", "property": "point defect", "of": {"defect": "C on O's site"}, "method": {"name": "HSE06 supercell at one k-point, with the atoms held where r²SCAN left them after a search in PBEsol, and corrected for its size", "program": "VASP 6.6.1, with our DFT code for the band gap and the permittivities, and pydefect 0.10.1 for the correction", "known_error": "Only two deep acceptors' levels were checked, which were 0.06 and 0.13 eV deeper than measured."}, "notes": ["Charges from +2 to −2 were calculated, in a supercell of 72 atoms whose images lie 10.5 Å apart. There, at one mean-value k-point, away from Γ, VASP relaxed 16 defect structures with PBEsol, and then, with r²SCAN, the best at each charge that the defect held. A relaxation stops, often at its first step in the second functional, once it is predicted to gain under 4 meV more in the first or 8 meV in the second, and that gain is counted. One that runs out of steps may have up to 50 meV left. The size correction (after Kumagai and Oba) uses a static permittivity of 8.6 to 9.1 by axis.", "Only the nearest neighbours are listed, so longer bonds may be left out.", "The remaining notes are on the crystal's structure and ground state.", "r²SCAN puts Cu's and Ag's filled d levels too high, so such a compound's gap is typically 0.8 to 1.5 eV too narrow, and can close."], "caution": "Some of these results are doubtful; see the notes after them.", "values": {"host_band_gap_eV": 1.85, "stable_charges": [2, 1, 0, -1], "transition_levels": [{"charges": "+2/+1", "above_valence_band_eV": 0.26, "below_conduction_band_eV": 1.59}, {"charges": "+1/0", "above_valence_band_eV": 0.54, "below_conduction_band_eV": 1.31}, {"charges": "0/-1", "above_valence_band_eV": 1.31, "below_conduction_band_eV": 0.54}]}, "structure": {"origin_choice": 2, "cell": {"a": 7.415, "c": 4.758}, "sites": [["Ag", "8g", 0.0733, 0.6389, 0.208], ["Si", "2a", 0.25, 0.25, 0.25], ["O", "8g", 0.0794, 0.1871, 0.0549]], "relaxed_in": "r²SCAN", "starting_structure": "a measured one from the Crystallography Open Database"}, "ground_state": {"method": "r²SCAN", "program": "our DFT code", "energy_above_hull_meV_per_atom": 0, "magnetic_order": "none"}, "notes_on_the_results": {"notes": ["VASP then ran HSE06 on five of the defect's structures and on the perfect cell, with the atoms held. Those are the states that were stable in r²SCAN or might become so, and the hybrid hasn't tested any other charge. The valence-band top is the perfect cell's highest level, moved by r²SCAN's step from its k-point to the true top, and the gap of 1.8 eV is HSE06's by our DFT code.", "As the Fermi level rises through the gap, the defect's charge goes from +2 to +1, then 0, then −1. (+2/+1) lies 0.26 eV above the valence-band top and 1.59 eV below the conduction-band bottom. (+1/0) lies 0.54 eV above the valence-band top and 1.31 eV below the conduction-band bottom. (0/−1) lies 1.31 eV above the valence-band top and 0.54 eV below the conduction-band bottom.", "Counting from the valence-band top, the study from r²SCAN's energies, in the same gap, has (+1/0) at 0.78 eV; (0/−1) at 1.43 eV.", "At a charge of −1, with one unpaired electron and 60% of the atoms' spin on one C and one Ag, it has 1 Si at 1.83 Å and 3 Ag at 2.02 to 2.21 Å, where O had 1 Si at 1.64 Å and 2 Ag at 2.13 Å, and lies 0.4 Å off the site. At a charge of 0, it has 1 Si at 1.86 Å and 3 Ag at 2.02 to 2.23 Å, where O had 1 Si at 1.64 Å and 2 Ag at 2.13 Å, and lies 0.3 Å off the site. At a charge of +1, with one unpaired electron and 68% of the atoms' spin on one C and two Ag, it has 1 Si at 1.86 Å and 3 Ag at 2.01 to 2.18 Å, where O had 1 Si at 1.64 Å and 2 Ag at 2.13 Å. At a charge of +2, it has 1 O at 1.35 Å, 1 Si at 1.83 Å and 2 Ag at 2.04 to 2.09 Å, where O had 1 Si at 1.64 Å and 2 Ag at 2.13 Å, and lies 0.5 Å off the site, and one O atom has moved 1.0 Å towards the defect's site.", "That near the valence-band top, and at so high a charge, (+2/+1) may not lie in the gap at all, given the error of the correction for the cell's size.", "In r²SCAN another spin lay about as low at a charge of 0. The hybrid wasn't run with that spin, so such a charge may be more stable than it seems here."]}, "run_times": {"this_property": ["Our DFT code, r²SCAN single point (18 atoms, 45 k-points): 9 s on 4 vCPUs (AMD EPYC).", "Our DFT code, HSE06 single point with band energies (18 atoms, 54 k-points, bands at 2 k-points): 82 s on 16 vCPUs (AMD EPYC).", "Our DFT code, r²SCAN single point with band energies (18 atoms, 64 k-points, bands at 4 k-points): 10 s on 4 vCPUs (AMD EPYC).", "Our DFT code, r²SCAN DFPT Γ-point phonons, permittivity and Born charges with their ground state (18 atoms, 90 k-points, further k-points of its own for the field's response): 4.6 min on 4 vCPUs (Intel Xeon 6975P-C).", "pydefect, finite-size charge corrections, 20 runs: 2 to 3 s each on 4 vCPUs (AMD EPYC), summing to 41 s.", "Its runs, timed or not, include those on the perfect crystal, and the semilocal search for the defect's structures."]}}